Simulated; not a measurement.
{"series": "Capture at the (-2/-3) level of defects on a site of N in β-Si₃N₄", "what_changes": "the atom that is put in", "about": "These values are gathered from the members' own records, and the series may have further members that aren't given here. A pair of members is compared in the methods that have both. The methods disagree on it if two put it in opposite orders, each by more than any stated margin, and it's otherwise too close to tell if one is within that margin. Signs are counted likewise. A percentage is null where the mean size is within the margin. Agreement between methods doesn't show that they're right.", "quantities": [{"quantity": "the level above the valence band, in eV", "methods_and_checks": ["DFT, in supercells of 120 to 224 sites, with the screened hybrid HSE06, r²SCAN with 1/ε∞ of exact exchange (DD-r²SCAN), the middle-range hybrid HISS and plain r²SCAN. Each has its own band edges and its own curves, along the line between the two charges' minima. A small v is a vacancy. HSE06's levels passed their lab check, missing 55 measured ones, mostly in Si, Ge and GaN, by 0.13 eV on average (10% of the gap), while HISS's and r²SCAN's failed it. HSE06's differences within a host missed by 0.14 eV, nearly their own mean size, its only three in oxides were about 0.4 eV too shallow, and no gate oxide or silicon nitride was checked."], "members": [{"member": "v_N", "note": "It lies on site 2 of N's 2 kinds (3 Si at a mean 1.74 Å in the crystal). Its own record has further notes.", "HSE06": 5.39, "DD-r²SCAN": 6.13, "HISS": 6.09, "r²SCAN": 4.81}, {"member": "Ge_N", "note": "It lies on site 2 of N's 2 kinds (3 Si at a mean 1.74 Å in the crystal). -2 is never the stable charge. Its own record has further notes. In Ge_N(-2), Ge has left its site. In Ge_N(-3), Ge has left its site.", "HSE06": 5.09, "DD-r²SCAN": 5.83, "HISS": 5.8, "r²SCAN": 4.53}, {"member": "As_N", "note": "It lies on site 2 of N's 2 kinds (3 Si at a mean 1.74 Å in the crystal). -3 is never the stable charge. Its own record has further notes. In As_N(-2), As has left its site. In As_N(-3), As has left its site.", "HSE06": 5.21, "DD-r²SCAN": 5.96, "r²SCAN": 4.5}, {"member": "Se_N", "note": "It lies on site 2 of N's 2 kinds (3 Si at a mean 1.74 Å in the crystal). -2 is never the stable charge. Its own record has further notes. In Se_N(-2), Se has left its site. In Se_N(-3), Se has left its site.", "HSE06": 4.42, "DD-r²SCAN": 5.15, "HISS": 5.09, "r²SCAN": 3.87}, {"member": "Sb_N", "note": "It lies on site 2 of N's 2 kinds (3 Si at a mean 1.74 Å in the crystal). -3 is never the stable charge. Its own record has further notes. In Sb_N(-2), Sb has left its site. In Sb_N(-3), Sb has left its site.", "HSE06": 5.23, "DD-r²SCAN": 5.94, "HISS": 6.04, "r²SCAN": 4.57}], "agreement": {"margin": 0.03, "all methods": {"on_each_member's_sign": {"agree": 5, "disagree": 0}, "on_each_pair's_order": {"agree": 8, "disagree": 0, "too_close_to_tell": 2}}, "DD-r²SCAN against HSE06": {"on_each_member's_sign": {"agree": 5, "disagree": 0}, "on_each_pair's_order": {"agree": 9, "disagree": 0, "too_close_to_tell": 1}, "mean_difference": 0.734, "mean_absolute_difference_as_percent_of_the_mean_size": 14.5, "mean_absolute_difference_in_changes_between_members_as_percent_of_their_mean_size": 4.3}, "r²SCAN against HSE06": {"on_each_member's_sign": {"agree": 5, "disagree": 0}, "on_each_pair's_order": {"agree": 8, "disagree": 0, "too_close_to_tell": 2}, "mean_difference": -0.612, "mean_absolute_difference_as_percent_of_the_mean_size": 12.1, "mean_absolute_difference_in_changes_between_members_as_percent_of_their_mean_size": 20.2}, "HISS against HSE06": {"on_each_member's_sign": {"agree": 4, "disagree": 0}, "on_each_pair's_order": {"agree": 6, "disagree": 0}, "mean_difference": 0.722, "mean_absolute_difference_as_percent_of_the_mean_size": 14.4, "mean_absolute_difference_in_changes_between_members_as_percent_of_their_mean_size": 14.1}}}, {"quantity": "the mean of the two charges' relaxation energies, in eV", "methods_and_checks": ["DFT, in supercells of 120 to 224 sites, with the screened hybrid HSE06, r²SCAN with 1/ε∞ of exact exchange (DD-r²SCAN), the middle-range hybrid HISS and plain r²SCAN. Each has its own band edges and its own curves, along the line between the two charges' minima. A small v is a vacancy. These missed their lab check: 20 in HSE06, mostly in GaN, were too large by 0.17 eV on average (53% of their mean), as an offset and not a factor, though changes within a host were good to 28%."], "members": [{"member": "v_N", "note": "It lies on site 2 of N's 2 kinds (3 Si at a mean 1.74 Å in the crystal). Its own record has further notes.", "HSE06": 0.98, "DD-r²SCAN": 1.03, "HISS": 1.08, "r²SCAN": 0.93}, {"member": "Ge_N", "note": "It lies on site 2 of N's 2 kinds (3 Si at a mean 1.74 Å in the crystal). -2 is never the stable charge. Its own record has further notes. In Ge_N(-2), Ge has left its site. In Ge_N(-3), Ge has left its site.", "HSE06": 1.58, "DD-r²SCAN": 1.67, "HISS": 1.72, "r²SCAN": 1.54}, {"member": "As_N", "note": "It lies on site 2 of N's 2 kinds (3 Si at a mean 1.74 Å in the crystal). -3 is never the stable charge. Its own record has further notes. In As_N(-2), As has left its site. In As_N(-3), As has left its site.", "HSE06": 1.12, "DD-r²SCAN": 1.23, "r²SCAN": 1.09}, {"member": "Se_N", "note": "It lies on site 2 of N's 2 kinds (3 Si at a mean 1.74 Å in the crystal). -2 is never the stable charge. Its own record has further notes. In Se_N(-2), Se has left its site. In Se_N(-3), Se has left its site.", "HSE06": 1.21, "DD-r²SCAN": 1.3, "HISS": 1.36, "r²SCAN": 1.18}, {"member": "Sb_N", "note": "It lies on site 2 of N's 2 kinds (3 Si at a mean 1.74 Å in the crystal). -3 is never the stable charge. Its own record has further notes. In Sb_N(-2), Sb has left its site. In Sb_N(-3), Sb has left its site.", "HSE06": 0.99, "DD-r²SCAN": 1.08, "HISS": 1.12, "r²SCAN": 0.94}], "agreement": {"margin": 0.03, "all methods": {"on_each_member's_sign": {"agree": 5, "disagree": 0}, "on_each_pair's_order": {"agree": 9, "disagree": 0, "too_close_to_tell": 1}}, "DD-r²SCAN against HSE06": {"on_each_member's_sign": {"agree": 5, "disagree": 0}, "on_each_pair's_order": {"agree": 9, "disagree": 0, "too_close_to_tell": 1}, "mean_difference": 0.086, "mean_absolute_difference_as_percent_of_the_mean_size": 7.3, "mean_absolute_difference_in_changes_between_members_as_percent_of_their_mean_size": 8.5}, "r²SCAN against HSE06": {"on_each_member's_sign": {"agree": 5, "disagree": 0}, "on_each_pair's_order": {"agree": 9, "disagree": 0, "too_close_to_tell": 1}, "mean_difference": -0.04, "mean_absolute_difference_as_percent_of_the_mean_size": 3.4, "mean_absolute_difference_in_changes_between_members_as_percent_of_their_mean_size": 4.2}, "HISS against HSE06": {"on_each_member's_sign": {"agree": 4, "disagree": 0}, "on_each_pair's_order": {"agree": 5, "disagree": 0, "too_close_to_tell": 1}, "mean_difference": 0.13, "mean_absolute_difference_as_percent_of_the_mean_size": 10.9, "mean_absolute_difference_in_changes_between_members_as_percent_of_their_mean_size": 7.9}}}, {"quantity": "the classical barrier to capturing an electron, in eV, where the level is in the gap and the curves give one under 2.5", "methods_and_checks": ["DFT, in supercells of 120 to 224 sites, with the screened hybrid HSE06, r²SCAN with 1/ε∞ of exact exchange (DD-r²SCAN), the middle-range hybrid HISS and plain r²SCAN. Each has its own band edges and its own curves, along the line between the two charges' minima. A small v is a vacancy. These missed their lab check: half of 16 in HSE06 were 0.12 to 2.3 eV where the measured activation energy is under 0.09, so a high one doesn't show that the real capture is slow."], "members": [{"member": "v_N", "note": "It lies on site 2 of N's 2 kinds (3 Si at a mean 1.74 Å in the crystal). Its own record has further notes.", "HSE06": 0.09, "DD-r²SCAN": 0.01, "HISS": 0.06}, {"member": "Ge_N", "note": "It lies on site 2 of N's 2 kinds (3 Si at a mean 1.74 Å in the crystal). -2 is never the stable charge. Its own record has further notes. In Ge_N(-2), Ge has left its site. In Ge_N(-3), Ge has left its site.", "DD-r²SCAN": 0.04}, {"member": "As_N", "note": "It lies on site 2 of N's 2 kinds (3 Si at a mean 1.74 Å in the crystal). -3 is never the stable charge. Its own record has further notes. In As_N(-2), As has left its site. In As_N(-3), As has left its site.", "DD-r²SCAN": 0.02}, {"member": "Se_N", "note": "It lies on site 2 of N's 2 kinds (3 Si at a mean 1.74 Å in the crystal). -2 is never the stable charge. Its own record has further notes. In Se_N(-2), Se has left its site. In Se_N(-3), Se has left its site. DD-r²SCAN's and HISS's rest on an extended curve."}, {"member": "Sb_N", "note": "It lies on site 2 of N's 2 kinds (3 Si at a mean 1.74 Å in the crystal). -3 is never the stable charge. Its own record has further notes. In Sb_N(-2), Sb has left its site. In Sb_N(-3), Sb has left its site.", "HSE06": 0.05, "DD-r²SCAN": 0.0, "HISS": 0.06, "r²SCAN": 0.07}]}]}